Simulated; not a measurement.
{"formula": "BaBi2B4O10", "space_group": "P2_1/c", "property": "refractive index and optical absorption", "method": {"name": "r²SCAN by independent particles, moved to HSE06's gap, without excitons, local fields, phonons or spin–orbit coupling", "program": "dft", "known_error": "In our tests on 54 crystals with direct gaps over 1.2 eV, it missed the refractive index measured below the gap by 3% on average, while Abbe numbers were about a quarter too high, and absorption near the edge was often only half the measured."}, "notes": ["If p, d or f levels of Bi form a band edge, spin–orbit coupling mixes them, which can brighten a weak or forbidden transition, though not one that parity forbids, and can shrink the spread between polarisations.", "The onsets share the error of HSE06's gap. In our tests on 56 compounds of Tl, Pb or Bi, HSE06 without spin–orbit coupling missed the measured gap by 0.5 eV on average, and was usually too wide.", "Coordinates of k are in the reciprocal axes of the conventional cell.", "The remaining notes are on the crystal's structure and ground state.", "With spin–orbit coupling a gap in r²SCAN is usually too narrow, so it needn't be nearer the real one than the gap without."], "caution": "Some of these results are doubtful; see the notes after them.", "structure": {"cell": {"a": 10.173, "b": 6.392, "c": 12.491, "beta": 102.99}, "sites": [["Ba", "4e", 0.1276, 0.0936, 0.3765], ["Bi", "4e", 0.273, 0.6493, 0.6283], ["Bi", "4e", 0.4834, 0.178, 0.6169], ["B", "4e", 0.0063, 0.1094, 0.1048], ["B", "4e", 0.1971, 0.1292, 0.659], ["B", "4e", 0.2166, 0.5842, 0.3276], ["B", "4e", 0.3879, 0.2049, 0.8297], ["O", "4e", 0.0556, 0.5818, 0.6374], ["O", "4e", 0.0889, 0.2353, 0.5766], ["O", "4e", 0.1264, 0.6641, 0.3996], ["O", "4e", 0.1323, 0.0083, 0.73], ["O", "4e", 0.2733, 0.5024, 0.0966], ["O", "4e", 0.2874, 0.7272, 0.7982], ["O", "4e", 0.2889, 0.2124, 0.2257], ["O", "4e", 0.313, 0.0653, 0.8885], ["O", "4e", 0.4385, 0.124, 0.4054], ["O", "4e", 0.4959, 0.0965, 0.7901]], "relaxed_in": "r²SCAN", "starting_structure": "a calculated one from the Materials Project"}, "values": {"refractive_index_at_long_wavelengths": 1.96, "electronic_permittivity": 3.83, "refractive_index_at_589_nm": 2.0, "refractive_index_at_589_nm_by_polarisation": {"along c": 1.97, "along b": 2.0, "perpendicular to the bc plane": 2.02}, "birefringence_at_long_wavelengths": 0.041, "birefringence_at_589_nm": 0.046, "abbe_number": 34, "onset_of_direct_absorption_at_1_per_μm_eV": 4.83, "onset_above_band_gap_eV": 0.13, "onset_of_direct_absorption_at_10_per_μm_eV": 5.19, "direct_absorption_at_589_nm_per_μm": 0, "efficiency_of_an_ideal_solar_cell_0.5_μm_thick_by_direct_absorption_percent": 0.0}, "ground_state": {"method": "r²SCAN", "program": "dft", "energy_above_hull_meV_per_atom": 0, "magnetic_order": "none"}, "notes_on_the_results": {"notes": ["Every transition is moved up by 0.78 eV, which makes the least direct gap 4.74 eV, as in HSE06. The band gap in HSE06 is 4.70 eV, and without phonons nothing is absorbed between the two.", "The transition across r²SCAN's least direct gap, at a point near k = (0.5, 0.27, 0), is weak: its Kane energy 2|p|²/m is 0.13 eV, as a mean over polarisations. The first transition at that point whose mean Kane energy is 1 eV or more lies 1.15 eV higher.", "Some polarisation reaches 1 per μm at 4.76 eV, and at 5.00 eV all of them do, a spread of 0.24 eV. The first polarisation lies along b and the last at 37° from a, 90° apart.", "Up to 12 eV, the mean ε₂, smoothed, has a peak of 4.7 at 7.9 eV.", "Spin–orbit coupling, which is left out, narrows the least direct gap by 0.41 eV, and may move the onsets by as much.", "The remaining notes are on the crystal's structure and ground state.", "The ground state's band edges weren't searched for again with spin–orbit coupling, so its gap with that may be too wide.", "Without spin–orbit coupling, a wide gap in r²SCAN of an oxide of Bi is typically within about 10% of the measured edge of absorption."]}, "run_times": {"this_property": ["HSE06 single point with band energies (68 atoms, 12 k-points, bands at 8 k-points): 1.7 min on 32 vCPUs (AMD EPYC).", "r²SCAN single point with independent-particle optics, 2 runs (68 atoms, 24 k-points): 37 s (1 k-point for the optics, 128 empty bands) and 22 min (200 empty bands) on 16 vCPUs (AMD EPYC).", "Together these used 6.9 vCPU-hours."]}}